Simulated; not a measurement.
{"formula": "Eu2RhCuIn4", "space_group": "Amm2", "property": "plasma frequency and Fermi velocity", "method": {"name": "r²SCAN", "program": "The DFT code and BoltzTraP2 26.3.1", "known_error": "In our tests on 28 metals, its plasma frequencies missed the measured ones by 13% in the median and were mostly too high, most of all in the magnets Fe and FeSn, at 1.7 and 2.6 times the measured."}, "notes": ["BoltzTraP2 interpolated the bands from 1326 irreducible k-points. The sums over the Fermi surface are at 300 K, without spin–orbit coupling. The plasma frequency is Drude's, unscreened. All electrons are taken to have one mean free path λ, which isn't calculated. Correlations that make electrons heavier are left out.", "These are the figures of the magnetic order that is given, and can change much with that order.", "The remaining notes are on the crystal's structure and ground state.", "r²SCAN puts Eu's filled 4f levels too high, which narrows the gap of a compound of divalent Eu or closes it, and its volume can be 5% too small.", "r²SCAN can choose the wrong magnetic order in a metal."], "values": {"plasma_frequency_eV": 3.43, "rms_fermi_velocity_1e5_m_per_s": 4.02, "resistivity_times_mean_free_path_1e-16_ohm_m2": 18.8, "lowest_plasma_frequency_eV": 3.21, "highest_plasma_frequency_eV": 3.77, "resistivity_times_mean_free_path_along_best_axis_1e-16_ohm_m2": 15.2, "resistivity_times_mean_free_path_along_worst_axis_1e-16_ohm_m2": 22.4, "spin_polarisation_of_current_percent": -23}, "structure": {"cell": {"a": 7.706, "b": 4.461, "c": 10.679}, "sites": [["Eu", "2a", 0, 0, 0], ["Eu", "2b", 0.5, 0, 0.1247], ["Rh", "2a", 0, 0, 0.2758], ["Cu", "2b", 0.5, 0, 0.8414], ["In", "4c", 0.1987, 0, 0.7117], ["In", "4c", 0.3047, 0, 0.4129]], "relaxed_in": "r²SCAN", "starting_structure": "a calculated one from the Open Quantum Materials Database"}, "ground_state": {"method": "r²SCAN", "program": "dft", "energy_above_hull_meV_per_atom": 31, "magnetic_order": "ferromagnetic"}, "notes_on_the_results": {"notes": ["The plasma frequency is 3.77 eV along b, 3.27 along a and 3.21 along c, with a root mean square of 3.43.", "The resistivity times λ is 15.2 × 10⁻¹⁶ Ω m² along b, 20.4 along c and 22.4 along a, with a harmonic mean of 18.8.", "The mean plasma frequency is 2.13 eV for the majority spin and 2.68 eV for the minority spin, which add in squares. In these sums the two spins have 0.44 and 0.20 states per eV and atom, with root-mean-square velocities of 3.01 and 5.65 × 10⁵ m/s. With one relaxation time, the current's spin polarisation is 23%, in favour of the minority spin."]}, "run_times": {"this_property": ["r²SCAN single point with band energies, 9 runs (8 atoms, 576 k-points, spin-polarised): from 49 s (bands at 320 k-points) to 2.2 min (bands at 505 k-points) on 16 vCPUs, summing to 12 min.", "BoltzTraP2, band interpolation and Boltzmann transport, 4 runs (8 atoms): from 10 s (23 bands, 90 irreducible k-points) to 21 s (24 bands, 1,326 irreducible k-points) on 4 vCPUs, summing to 60 s.", "Together these used 3.2 vCPU-hours."]}}